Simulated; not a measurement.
{"formula": "K2NbCl6", "space_group": "P4/mnc", "property": "orbital make-up of the electronic states", "method": {"name": "r²SCAN+rVV10, with Löwdin's projections of the states", "program": "our DFT code", "known_error": "In our tests on 61 crystals, our DFT code and VASP agreed within 0.05 eV on a centre and 1 point on a share nine times in ten, but another choice of orbitals often changes a share by 10 to 60% of itself, and typically moves a centre by 0.1 eV, or by 0.3 for an early metal's d and 0.7 for a metal's p."}, "notes": ["Our DFT code projects the states on free atoms' orbitals, made orthogonal by Löwdin's method, and our own script averages over energy, so counts and shares are approximate.", "A shell's centre is the mean energy of the middle 80% of its filled states, over all its element's atoms, and its marks are the means around their 10% and 90% points. Its count includes its share of the bonds, so a formally empty shell has one too.", "Energies are from the valence-band top, and states are counted down to −17 eV. A shell may have gaps between its marks, so its centre is a mean and needn't be a level. Weight in a distant band can pull a mark far out, and the centre too.", "The shares of the highest filled and the lowest empty state are means over any states that are degenerate with them. Those within 0.3 eV can differ, since a flatter band nearby can outweigh that state.", "The rest of the states lies in shells that aren't named, such as most elements' outer s, or in no orbital, as between the atoms. Most metals' empty p shells aren't projected on, so their neighbours' counts and shares take in part of that weight.", "The remaining notes are on the crystal's structure and ground state.", "Without a U, the gap in r²SCAN+rVV10 of a compound with moments on an open d shell can be several times too narrow.", "r²SCAN+rVV10 can choose the wrong magnetic order, or give one to a crystal that really has none."], "caution": "The crystal's structure or ground state is in some doubt; see the notes after the results.", "structure": {"cell": {"a": 6.758, "c": 10.37}, "sites": [["K", "4d", 0, 0.5, 0.25], ["Nb", "2a", 0, 0, 0], ["Cl", "4e", 0, 0, 0.2363], ["Cl", "8h", 0.1974, 0.2962, 0]], "relaxed_in": "r²SCAN+rVV10", "starting_structure": "a calculated one from the Materials Project"}, "values": {"filled_shells": {"K 3p": {"electrons_per_atom": 6.0, "centre_eV": -13.9, "lower_mark_eV": -13.9, "upper_mark_eV": -13.9}, "Nb 4d": {"electrons_per_atom": 3.5, "centre_eV": null, "lower_mark_eV": null, "upper_mark_eV": -0.2}, "Cl 3p": {"electrons_per_atom": 5.5, "centre_eV": -3.97, "lower_mark_eV": -5.4, "upper_mark_eV": -2.9}}, "shares_within_0.3_eV_of_the_valence_band_top_percent": {"Nb 4d": 69, "Cl 3p": 26, "the rest": 5}, "shares_within_0.3_eV_of_the_conduction_band_bottom_percent": {"Nb 4d": 73, "Cl 3p": 22, "the rest": 5}, "shares_of_the_highest_filled_state_percent": {"Nb 4d": 68, "Cl 3p": 30, "the rest": 2}, "shares_of_the_lowest_empty_state_percent": {"Nb 4d": 74, "Cl 3p": 21, "the rest": 5}, "other_spins_edge_below_the_valence_band_top_eV": 2.58, "other_spins_edge_above_the_conduction_band_bottom_eV": 0.44, "top_and_bottom_have_opposite_spins": false}, "ground_state": {"method": "r²SCAN+rVV10", "program": "our DFT code", "energy_above_hull_meV_per_atom": 0, "magnetic_order": "ferromagnetic", "kind_of_order_is_decided_in_this_method": false}, "notes_on_the_results": {"notes": ["Part of Nb 4d lies far down, among the s bands, which pull its lower mark down to −11.7 eV, and can pull its centre too, which comes out at −4.62 eV, so neither is given as a value.", "The highest energy at which K 3p holds most of the states is −13.80 eV, and the next band begins 7.75 eV above that.", "The remaining notes are on the crystal's structure and ground state.", "The magnetic order is undecided, since the lowest states are too close to rank with confidence.", "A distortion to a lower symmetry strains the crystal by up to 0.5% and shifts atoms by up to 0.01 Å, which is averaged out in the structure that is given."]}, "run_times": {"this_property": ["Our DFT code, r²SCAN+rVV10 single point with density of states (18 atoms, 75 k-points, 432-point k-mesh for the density of states, spin-polarised): 91 s on 16 vCPUs (AMD EPYC)."]}}